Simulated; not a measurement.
{"formula": "C6H8ClN3O5", "space_group": "P-1", "property": "relaxed structure and formation energy", "method": {"name": "r²SCAN+rVV10", "program": "dft", "known_error": "On molecular and organic crystals with hydrogen in our tests, none with a Hubbard U, it put 14 formation energies 0.1 eV per atom below their measured enthalpies, and made volumes 5% too small, on average. Its competing phases and elements may have used any of our builds. Put on one zero, their energies agreed within 0.13 meV per atom in nine of ten, but about one magnetic run in fifty ended in another state."}, "notes": ["The hull is built from a list of measured and predicted phases of these elements, in the same method. Most of those were relaxed by a learned potential and then loosely by DFT, which in a few left the potential's cell as it was.", "The formation energy leaves out zero-point energy, which matters with so much hydrogen, and in our tests those of compounds rich in N–H bonds lay 0.06 to 0.19 eV per atom below their measured enthalpies.", "The cohesive energy is relative to free atoms, and not to free molecules.", "An organic compound can lie far above the hull and still keep, since its bonds change only over high barriers.", "The groups are judged by their atoms' distances, and leave out bonds to metals.", "A label such as C1 counts that element's sites, in the structure's order.", "The formation energy is relative to graphite, H₂ molecules, O₂ molecules, N₂ molecules and Cl₂ molecules.", "In a crystal of molecules, the gap in r²SCAN+rVV10 was typically 35 to 45% narrower than by G₀W₀ in our tests."], "structure": {"cell": {"a": 7.064, "b": 7.82, "c": 8.587, "alpha": 72.96, "beta": 77.11, "gamma": 86.51}, "sites": [["C", "2i", 0.1136, 0.4255, 0.2132], ["C", "2i", 0.1552, 0.5908, 0.0937], ["C", "2i", 0.1921, 0.2794, 0.163], ["C", "2i", 0.2705, 0.6085, 0.934], ["C", "2i", 0.306, 0.2966, 1.0011], ["C", "2i", 0.3484, 0.4602, 0.8828], ["H", "2i", 0.0109, 0.7966, 0.1969], ["H", "2i", 0.0263, 0.4152, 0.3365], ["H", "2i", 0.0439, 0.1551, 0.5652], ["H", "2i", 0.1666, 0.1469, 0.2499], ["H", "2i", 0.2481, 0.21, 0.5751], ["H", "2i", 0.3547, 0.8552, 0.7441], ["H", "2i", 0.3623, 0.1766, 0.9689], ["H", "2i", 0.4372, 0.4733, 0.7596], ["O", "2i", 0.1102, 0.2132, 0.6233], ["O", "2i", 0.1855, 0.8924, 0.5025], ["O", "2i", 0.3067, 0.6273, 0.436], ["O", "2i", 0.4438, 0.9081, 0.2678], ["O", "2i", 0.4971, 0.789, 0.5415], ["N", "2i", 0.1047, 0.7608, 0.0967], ["N", "2i", 0.1788, 0.8795, 0.9569], ["N", "2i", 0.2786, 0.7886, 0.8598], ["Cl", "2i", 0.3576, 0.8027, 0.435]], "relaxed_in": "r²SCAN+rVV10", "before_relaxation": {"source": "a measured one from the Crystallography Open Database", "space_group": "P-1", "cell": {"a": 7.423, "b": 8.052, "c": 8.897, "alpha": 74.02, "beta": 74.33, "gamma": 87.25}, "sites": [["C", "2i", 0.1146, 0.4228, 0.208], ["C", "2i", 0.1566, 0.5855, 0.0969], ["C", "2i", 0.1905, 0.2862, 0.1515], ["C", "2i", 0.2706, 0.6082, 0.9396], ["C", "2i", 0.3054, 0.3082, 0.9913], ["C", "2i", 0.3482, 0.4673, 0.8821], ["H", "2i", 0.039, 0.778, 0.184], ["H", "2i", 0.04, 0.4083, 0.3133], ["H", "2i", 0.117, 0.123, 0.5839], ["H", "2i", 0.1657, 0.175, 0.2206], ["H", "2i", 0.2406, 0.2231, 0.6014], ["H", "2i", 0.33, 0.833, 0.789], ["H", "2i", 0.3536, 0.2108, 0.9593], ["H", "2i", 0.4235, 0.4812, 0.777], ["O", "2i", 0.1303, 0.1909, 0.6342], ["O", "2i", 0.1817, 0.8944, 0.4951], ["O", "2i", 0.2943, 0.6464, 0.4201], ["O", "2i", 0.4452, 0.9135, 0.2754], ["O", "2i", 0.4647, 0.7853, 0.5381], ["N", "2i", 0.1077, 0.7487, 0.1068], ["N", "2i", 0.181, 0.8677, 0.9725], ["N", "2i", 0.2791, 0.7825, 0.873], ["Cl", "2i", 0.3461, 0.8091, 0.4304]]}}, "values": {"formation_energy_eV_per_atom": -0.185, "energy_above_hull_meV_per_atom": 575, "cohesive_energy_eV_per_atom": 4.31, "band_gap_eV": 3.39, "gap_is_direct": false, "least_direct_gap_eV": 3.48, "density_g_per_cm3": 1.78, "volume_Å3_per_atom": 9.61, "magnetic_order": "none", "covalent_groups_of_non_metals_per_formula_unit": {"C6H6N3": 1, "H2O": 1, "ClO4": 1}, "dimensions_of_bonding": 0, "is_polar": false, "nearest_neighbours_Å": {"H–O": 0.97, "H–N": 1.02, "C–H": 1.08, "N–N": 1.31, "C–N": 1.36, "O–Cl": 1.44}, "neighbours": {"C1, C3, C5 and C6": "1 H at 1.08 Å and 2 C at 1.38 to 1.42 Å (C–C–C 115 to 123°)", "C2 and C4": "1 N at 1.36 Å and 2 C at 1.39 to 1.40 Å", "H1": "1 N at 1.06 Å, facing 1 O at 1.57 Å (N–H···O 161°)", "H2, H4, H7 and H8": "1 C at 1.08 Å", "H3 and H5": "1 O at 0.97 Å, facing 1 O at 1.85 to 1.93 Å (O–H···O 152 to 173°)", "H6": "1 N at 1.02 Å, facing 1 O at 2.00 Å (N–H···O 136°)", "O1": "2 H at 0.97 Å (107° apart)", "O2, O3, O4 and O5": "1 Cl at 1.44 to 1.47 Å", "N1 and N3": "1 H at 1.02 to 1.06 Å, 1 N at 1.31 Å and 1 C at 1.36 Å (N–N–C 112 to 113°)", "N2": "2 N at 1.31 Å (106° apart)", "Cl": "4 O at 1.44 to 1.47 Å"}, "lowest_mixture_of_other_formulas": [{"formula": "NH4Cl", "space_group": "P-43m", "share_of_atoms": 0.261, "formation_energy_eV_per_atom": -0.706, "structure_is_from": "the Materials Project"}, {"formula": "C3H3O3N3", "space_group": "C2/c", "share_of_atoms": 0.261, "formation_energy_eV_per_atom": -0.711, "structure_is_from": "the Materials Project"}, {"formula": "NH4HCO3", "space_group": "Pccn", "share_of_atoms": 0.217, "formation_energy_eV_per_atom": -0.965, "structure_is_from": "the Materials Project"}, {"formula": "CO2", "space_group": "Pa-3", "share_of_atoms": 0.13, "formation_energy_eV_per_atom": -1.384, "structure_is_from": "the Materials Project"}, {"formula": "C", "share_of_atoms": 0.13}], "energy_above_that_mixture_meV_per_atom": 575}, "measured": ["The calculation began from the structure of COD 2213296 (doi:10.1107/S1600536807013542).", "Measured: volume 10.70 Å³/atom (298 K, diffraction)."], "notes_on_the_results": {"notes": ["DFT reaches this structure both by itself and after a learned potential has taken the relaxation's first steps. No distortion of lower symmetry was looked for, except any that an order of spins or orbitals brings, so the crystal may be unstable against one.", "Its volume ends 10% smaller than in the measured structure from which it began. The calculation leaves out thermal and zero-point expansion.", "The strongest bonds, judged by their lengths, form separate C₆H₆N₃, ClO₄ and H₂O groups, and the shortest contact between those is H–O at 1.57 Å. Between atoms other than H it is O–N at 2.60 Å.", "No moments survive from a start with parallel spins.", "The band gap is indirect, from the zone-boundary point k = (0.5, 0.5, 0.5) to Γ. The least direct gap lies at a point near k = (0.28, 0, 0.29). Here k is in the reciprocal axes of the conventional cell."]}, "run_times": {"relaxation_and_ground_state": ["The learned potential PET-MAD, first guess at the structure, which DFT may not use (46 atoms): 30 s on 4 vCPUs (AMD EPYC).", "r²SCAN+rVV10 single point, 2 runs (46 atoms, 18 k-points, spin-polarised): 8 to 10 s each on 16 vCPUs (AMD EPYC).", "r²SCAN+rVV10 relaxation, 5 runs (46 atoms): from 5 s (18 k-points, 2 steps) to 26 s (18 k-points, 16 steps) on 16 vCPUs (AMD EPYC), summing to 83 s.", "r²SCAN+rVV10 single point with band energies, 2 runs (46 atoms, 24 k-points): 11 s (bands at 44 k-points) and 21 s (bands at 105 k-points) on 16 vCPUs (AMD EPYC).", "Together these used 37 vCPU-minutes."]}}